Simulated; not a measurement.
{"formula": "MgSnO3", "space_group": "R3c", "property": "large polarons", "method": {"name": "r²SCAN, by Fröhlich's model and Feynman's solution of it, from the band masses, the Born charges and the vibrations at Γ", "program": "dft", "known_error": "In our tests on six simple semiconductors and halides, the electrons' coupling lay within 20% of the value that follows from measurements in five (listed by Devreese, arXiv:cond-mat/0004497) and was half of it in CuCl (whose measured phonon we took from memory), and holes, edges of d or f bands and compounds of Pb, Bi or Po weren't tested."}, "notes": ["Spin–orbit coupling is left out. Where an edge is made of the levels of Sn, other than s levels, it can change that carrier's mass severalfold, and the other values change with the mass.", "Masses are in electron masses, at the polar phonons' energy from each band edge, and α is the Fröhlich coupling. The model leaves out short-range forces, which can trap a carrier whatever its α.", "Here k is in the reciprocal vectors of the cell that is given.", "The remaining notes are on the crystal's structure and ground state.", "The gap in r²SCAN is typically 20 to 30% too narrow, by our tests."], "values": {"electron_frohlich_coupling": 1.32, "electron_polaron_binding_meV": 103, "electron_polaron_mass_m_e": 0.43, "hole_frohlich_coupling": null, "hole_polaron_binding_meV": null, "hole_polaron_mass_m_e": null, "mean_longitudinal_polar_phonon_meV": 77}, "structure": {"cell": {"a": 5.239, "c": 14.04}, "sites": [["Mg", "6a", 0, 0, 0], ["Sn", "6a", 0, 0, 0.209], ["O", "18b", 0.0355, 0.3634, 0.2741]], "relaxed_in": "r²SCAN", "starting_structure": "a calculated one from the Alexandria database"}, "ground_state": {"method": "r²SCAN", "program": "dft", "energy_above_hull_meV_per_atom": 6, "magnetic_order": "none"}, "notes_on_the_results": {"notes": ["ε∞ is 3.74 and ε₀ is 10.6, and 1/ε∞ − 1/ε₀, as a mean over directions, is 0.172. The longitudinal polar modes that screen most lie between 48 and 90 meV.", "Electrons, at Γ: the conductivity mass is 0.33, and α uses ⟨√m⟩² = 0.33. Summed over the polar modes, α is 1.32, and with a mean phonon of 77 meV the length √(ħ/2mω) is 12.3 Å. The polaron is bound by 103 meV, and its mass is 0.43.", "Holes, at a point near k = (0.15, 0.15, 0): the conductivity mass is 3.4, and α uses ⟨√m⟩² = 3.5. Summed over the polar modes, α is 4.29, and with a mean phonon of 77 meV the length √(ħ/2mω) is 3.8 Å. The polaron is bound by 352 meV, and its mass is 12. With the band's anisotropy, the coupling adds to the polaron's mass, to first order, as α = 5.23 would in a round band. By direction and band, the masses run from about 1.3 to 10 or more, so one mass stands for them only roughly. So heavy a carrier, with so short a length, may really be a small polaron, which this model doesn't describe. The band is no ellipsoid, and by a rough estimate its warping could change the polaron's mass by over a fifth. Another valley at the zone-boundary point k = (0, 0.5, 1), 0.08 eV further from the gap, is left out. None of these numbers for the holes counts as a value, since in some directions their band turns back short of the energy at which its mass is fitted, so that the fitted masses jump from one direction to the next.", "Each band within 0.12 eV of an edge is calculated out to 0.4 Å⁻¹ from it, and interpolated smoothly between the calculated directions. The conductivity mass is from the carriers' mean squared speed in those bands, by Boltzmann's weights. Their kT is set to two fifths of the phonons' energy, so that a parabolic band's current would be carried at that energy.", "For the coupling and the range of masses, a band is taken as a parabola in each direction, which understates α and the polaron's mass where it flattens further out. Where it doesn't reach the phonons' energy, the parabola is fitted where it comes nearest to that, and is rough. In the coupling, a split-off band counts by its Boltzmann factor at 300 K, or is left out if it's over 0.04 eV away and flat in some direction. A polaron's mass is the conductivity mass times the factor that Feynman's whole solution gives for the ellipsoid that best fits its band."]}, "run_times": {"this_property": ["r²SCAN DFPT Γ-point phonons, permittivity and Born charges with their ground state (10 atoms, 108 k-points, 144-point k-mesh for the field's response in a reduced basis): 67 s on 16 vCPUs (AMD EPYC).", "r²SCAN single point with band energies, 5 runs (10 atoms, 108 k-points): from 5 s (bands at 13 k-points) to 19 s (bands at 197 k-points) on 4 vCPUs (AMD EPYC), summing to 46 s.", "Together these used 21 vCPU-minutes."]}}